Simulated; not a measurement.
{"formula": "LaAgSb2", "space_group": "P4/nmm", "property": "the elastic constants, and the bulk, shear and Young's moduli", "method": {"name": "small strains, starting from the crystal as relaxed in r²SCAN+rVV10", "program": "our DFT code", "run_in": "r²SCAN+rVV10", "as_run": ["Our DFT code strained the relaxed crystal, in r²SCAN+rVV10."], "in_general": "The cell is strained slightly along each independent direction, its atoms are relaxed, and the elastic constants are read from the stresses, in the ground state's own method and magnetic order. The moduli are Hill's means for a dense polycrystal at 0 K. They say how a perfect crystal gives at first, and nothing of when it yields or breaks. Our DFT code, VASP or ABINIT gives the forces and stresses, and our own scripts fit the constants to them. Outside our DFT code they also relax the atoms, and they correct VASP's stress for its cutoff."}, "notes": ["Our DFT code strained the relaxed crystal, in r²SCAN+rVV10."], "caution": "Some of these results are doubtful; see the notes after them.", "structure": {"origin_choice": 2, "cell": {"a": 4.388, "c": 10.976}, "sites": [["La", "2c", 0.25, 0.25, 0.2612], ["Ag", "2a", 0.75, 0.25, 0], ["Sb", "2b", 0.75, 0.25, 0.5], ["Sb", "2c", 0.25, 0.25, 0.832]], "relaxed_in": "r²SCAN+rVV10", "starting_structure": "a calculated one from the Materials Project"}, "values": {"bulk_modulus_in_GPa": 68, "shear_modulus_in_GPa": 34, "Young's_modulus_in_GPa": 87}, "notes_on_the_results": {"notes": ["Elastic constants in GPa (atoms relaxed under strains of about 2%, x along a and y in the plane of a and b): C₁₁ = 122, C₁₂ = 54.0, C₁₃ = 45.9, C₃₃ = 88.1, C₄₄ = 29.4, C₆₆ = 53.4.", "A polycrystal, by Hill's mean: bulk modulus 68.1 GPa, shear modulus 33.7 GPa, Young's modulus 86.8 GPa, Poisson's ratio 0.29.", "A strain moves atoms by up to 0.10 Å, so a constant may depend on the strain's size."]}, "run_times": {"this_calculation": ["Our DFT code, r²SCAN+rVV10 relaxation in a fixed cell for the elastic constants, 11 runs (8 atoms, 1,792 k-points): from 30 s (3 steps) to 8.6 min (8 steps) on 16 vCPUs, summing to 26 min.", "Our DFT code, r²SCAN+rVV10 single point for the elastic constants (8 atoms, 1,792 k-points): 15 s on 16 vCPUs (AMD EPYC).", "Together these used 6.9 vCPU-hours."]}}